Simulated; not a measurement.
{"formula": "Y6ZnIn2", "space_group": "P-62m", "property": "orbital make-up of the electronic states", "method": {"name": "r²SCAN, with Löwdin's projections of the states", "program": "our DFT code", "known_error": "In our tests on 61 crystals, our DFT code and VASP agreed within 0.05 eV on a centre and 1 point on a share nine times in ten, but another choice of orbitals often changes a share by 10 to 60% of itself, and typically moves a centre by 0.1 eV, or by 0.3 for an early metal's d and 0.7 for a metal's p."}, "notes": ["Our DFT code projects the states on free atoms' orbitals, made orthogonal by Löwdin's method, and our own script averages over energy, so counts and shares are approximate.", "A shell's centre is the mean energy of the middle 80% of its filled states, over all its element's atoms, and its marks are the means around their 10% and 90% points. Its count includes its share of the bonds, so a formally empty shell has one too.", "In our tests against measurement (in arXiv:1505.05245 and arXiv:2007.11150), r²SCAN put the d states of Zn and Cd 1.6 to 3.2 eV too high.", "Energies are from the Fermi level, and states are counted down to −17 eV. A shell may have gaps between its marks, so its centre is a mean and needn't be a level. Weight in a distant band can pull a mark far out, and the centre too.", "Densities of states are of both spins, and are converged to about 5%, except beside narrow peaks and in dips. Those at the Fermi level are averaged over about 0.1 eV, so beside a steep edge they take in its tail.", "The rest of the states lies in shells that aren't named, such as most elements' outer s, or in no orbital, as between the atoms. Most metals' empty p shells aren't projected on, so their neighbours' counts and shares take in part of that weight.", "The d shell of Y is wide enough to take in part of the neighbours' states, so its weight in the filled states and at the Fermi level can be too high.", "These states are calculated without spin–orbit coupling, which would split In 5p.", "The remaining notes are on the crystal's structure and ground state.", "r²SCAN can give a metal moments that are too large, or that the real one lacks, and can choose the wrong order."], "structure": {"cell": {"a": 8.682, "c": 3.936}, "sites": [["Y", "3f", 0.4017, 0, 0], ["Y", "3g", 0.7483, 0, 0.5], ["Zn", "1a", 0, 0, 0], ["In", "2d", "1/3", "2/3", 0.5]], "relaxed_in": "r²SCAN", "starting_structure": "a calculated one from the Alexandria database"}, "values": {"filled_shells": {"Y 4d": {"electrons_per_atom": 2.0, "centre_eV": -1.24, "lower_mark_eV": -4.0, "upper_mark_eV": -0.3}, "Zn 3d": {"electrons_per_atom": 9.9, "centre_eV": -7.14, "lower_mark_eV": -7.2, "upper_mark_eV": -7.1}, "In 5s": {"electrons_per_atom": 1.2, "centre_eV": -5.52, "lower_mark_eV": -6.4, "upper_mark_eV": -3.4}, "In 5p": {"electrons_per_atom": 2.6, "centre_eV": -1.51, "lower_mark_eV": -3.2, "upper_mark_eV": -0.5}}, "states_at_the_fermi_level_per_eV_per_atom": 0.58, "mean_states_per_eV_per_atom_in_ranges_from_the_fermi_level": {"−1.5 to 0 eV": 0.95, "−0.3 to 0 eV": 0.62, "0 to 0.3 eV": 0.67, "0 to 1.5 eV": 0.94}, "shares_at_the_fermi_level_percent": {"Y 4d": 79, "In 5p": 11, "In 5s": 1, "the rest": 10}, "states_at_the_fermi_level_per_eV_per_atom_of_its_element": {"Y 4d": 0.69, "Zn 3d": 0.012, "In 5s": 0.015, "In 5p": 0.29}}, "ground_state": {"method": "r²SCAN", "program": "our DFT code", "energy_above_hull_meV_per_atom": 0, "magnetic_order": "ferromagnetic"}, "notes_on_the_results": {"notes": ["Within 1.5 eV of the Fermi level the density of states, per eV and atom and averaged over about 0.1 eV, is highest (1.61) at −0.65 eV. It stays above half of that from −1.13 to −0.33 eV. Within 1.5 eV of the Fermi level it is lowest (0.58) at −0.10 eV."]}, "run_times": {"this_property": ["Our DFT code, r²SCAN single point with density of states (9 atoms, 225 k-points, 1,377-point k-mesh for the density of states, spin-polarised): 58 s on 16 vCPUs (AMD EPYC)."]}}